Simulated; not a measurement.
{"formula": "TiCu4Zn8", "space_group": "I4/mmm", "property": "relaxed structure and formation energy", "method": {"name": "r²SCAN", "program": "dft", "known_error": "On alloys and other crystals with few anions or none in our tests, it missed measured formation enthalpies by 0.05 eV per atom and volumes by 1.5% on average. Its competing phases and elements may have used any of our builds. Put on one zero, their energies agreed within 0.13 meV per atom in nine of ten, but about one magnetic run in fifty ended in another state."}, "notes": ["A learned potential took the relaxation's first steps, and DFT finished it. No distortion of lower symmetry was looked for, except any that an order of spins or orbitals brings, so the crystal may be unstable against one.", "The hull is built from a list of measured and predicted phases of these elements, in the same method. Most of those were relaxed by a learned potential and then loosely by DFT, which in a few left the potential's cell as it was.", "In our tests the cohesive energies of 22 transition metals missed by 0.4 eV per atom on average, and a compound carries its elements' errors in proportion.", "The states at the Fermi level are averaged over about 0.1 eV.", "A label such as Zn1 counts that element's sites, in the structure's order.", "The formation energy is relative to ω-Ti (lower in r²SCAN than its usual form), fcc Cu and hcp Zn.", "Our list of phases has no other structure of this formula, so none was compared.", "r²SCAN can give a metal moments that are too large, or that the real one lacks, and can choose the wrong order."], "structure": {"cell": {"a": 8.483, "c": 4.884}, "sites": [["Ti", "2a", 0, 0, 0], ["Cu", "8f", 0.25, 0.25, 0.25], ["Zn", "8i", 0.3411, 0, 0], ["Zn", "8j", 0.2879, 0.5, 0]], "relaxed_in": "r²SCAN", "before_relaxation": {"source": "a calculated one from the Alexandria database", "space_group": "I4/mmm", "cell": {"a": 8.642, "c": 4.901}, "sites": [["Ti", "2a", 0, 0, 0], ["Cu", "8f", 0.25, 0.25, 0.25], ["Zn", "8i", 0.3405, 0, 0], ["Zn", "8j", 0.2889, 0.5, 0]]}}, "values": {"formation_energy_eV_per_atom": -0.121, "energy_above_hull_meV_per_atom": 41, "cohesive_energy_eV_per_atom": 2.59, "band_gap_eV": 0.0, "states_at_fermi_level_per_eV_per_atom": 0.37, "unenhanced_sommerfeld_coefficient_mJ_per_K2_per_mol_of_atoms": 0.87, "density_g_per_cm3": 7.8, "volume_Å3_per_atom": 13.52, "magnetic_order": "antiferromagnetic", "kind_of_order_is_decided_in_this_method": true, "net_moment_μB_per_formula_unit": 0.0, "dimensions_of_bonding": 3, "is_polar": false, "nearest_neighbours_Å": {"Cu–Cu": 2.44, "Cu–Zn": 2.47, "Ti–Zn": 2.89}, "neighbours": {"Ti": "12 Zn (4 at 2.89 and 8 at 3.03 Å) and 8 Cu at 3.24 Å", "Cu": "2 Cu at 2.44 Å, 8 Zn (4 at 2.47 and 4 at 2.57 Å) and 2 Ti at 3.24 Å [icosahedron]", "Zn1": "4 Cu at 2.57 Å, 9 Zn at 2.68 to 3.10 Å and 1 Ti at 2.89 Å", "Zn2": "4 Cu at 2.47 Å, 6 Zn (2 at 2.54, 2 at 2.68 and 2 at 2.79 Å) and 2 Ti at 3.03 Å [distorted icosahedron]"}, "lowest_mixture_of_other_formulas": [{"formula": "Cu5Zn8", "space_group": "I-43m", "share_of_atoms": 0.737, "formation_energy_eV_per_atom": -0.126, "structure_is_from": "the Materials Project"}, {"formula": "TiZn2", "space_group": "P6_3/mmc", "share_of_atoms": 0.231, "formation_energy_eV_per_atom": -0.29, "structure_is_from": "the Materials Project"}, {"formula": "Cu3Zn", "space_group": "Pm-3m", "share_of_atoms": 0.032, "formation_energy_eV_per_atom": -0.076, "structure_is_by_analogy": true}], "energy_above_that_mixture_meV_per_atom": 41}, "run_times": {"relaxation_and_ground_state": ["The learned potential PET-MAD, first guess at the structure, which DFT may not use (13 atoms): 9 s on 4 vCPUs (AMD EPYC).", "r²SCAN single point, 5 runs (13 atoms): from 14 s (180 k-points, light settings) to 35 s (256 k-points, spin-polarised, light settings) on 4 vCPUs (Intel Xeon), summing to 2.3 min.", "r²SCAN single point, 7 runs (spin-polarised): from 15 s (26 atoms, 128 k-points, light settings) to 90 s (26 atoms, 324 k-points) on 16 vCPUs, summing to 4.2 min.", "r²SCAN relaxation, 4 runs (spin-polarised): from 8 s (13 atoms, 256 k-points, 5 steps) to 3.4 min (26 atoms, 324 k-points, 4 steps) on 16 vCPUs, summing to 4.5 min.", "r²SCAN single point with band energies (26 atoms, 324 k-points, bands at 179 k-points, spin-polarised): 3.8 min on 16 vCPUs (Intel Xeon).", "Together these used 3.5 vCPU-hours."]}}